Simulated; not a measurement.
{"formula": "Ca2YW2O8(AsO4)", "space_group": "I4_1/a", "property": "refractive index and optical absorption", "method": {"name": "r²SCAN by independent particles, moved to HSE06's gap, without excitons, local fields, phonons or spin–orbit coupling", "program": "dft", "known_error": "In our tests on 54 crystals with direct gaps over 1.2 eV, it missed the refractive index measured below the gap by 3% on average, while Abbe numbers were about a quarter too high, and absorption near the edge was often only half the measured."}, "notes": ["If p, d or f levels of W form a band edge, spin–orbit coupling mixes them, which can brighten a weak or forbidden transition, though not one that parity forbids, and can shrink the spread between polarisations.", "The onsets share the error of HSE06's gap. In our tests on 35 oxides of early transition metals to which it gave over 4 eV, HSE06's gap was always wider than the measured one, mostly an edge of absorption, by 1.0 eV on average.", "The remaining notes are on the crystal's structure and ground state.", "In a wide-gap oxide of Ti, V, Nb, Ta, Mo or W, the gap in r²SCAN is typically 0 to 15% below the measured edge of absorption, by our tests."], "structure": {"origin_choice": 2, "cell": {"a": 5.144, "c": 33.953}, "sites": [["Ca", "8e", 0, 0.25, 0.4591], ["Y", "4a", 0, 0.25, 0.125], ["W", "8e", 0, 0.25, 0.2978], ["As", "4b", 0, 0.25, 0.625], ["O", "16f", 0.1345, 0.0089, 0.2665], ["O", "16f", 0.1592, 0.474, 0.071], ["O", "16f", 0.1852, 0.0427, 0.5976]], "relaxed_in": "r²SCAN", "starting_structure": "a measured one from the Crystallography Open Database"}, "values": {"refractive_index_at_long_wavelengths": 1.96, "electronic_permittivity": 3.84, "refractive_index_at_589_nm": 2.0, "refractive_index_at_589_nm_by_polarisation": {"across c": 2.02, "along c": 1.95}, "birefringence_at_long_wavelengths": 0.056, "birefringence_at_589_nm": 0.061, "abbe_number": 40, "onset_of_direct_absorption_at_1_per_μm_eV": 5.53, "onset_above_band_gap_eV": 0.07, "onset_of_direct_absorption_at_10_per_μm_eV": 5.95, "direct_absorption_at_589_nm_per_μm": 0, "efficiency_of_an_ideal_solar_cell_0.5_μm_thick_by_direct_absorption_percent": 0.0}, "measured": ["Measured: refractive index 1.92 (paraniite-(Y), single crystal, at 589 nm, along c).", "Measured: refractive index 1.87 (paraniite-(Y), single crystal, at 589 nm, in the basal plane)."], "ground_state": {"method": "r²SCAN", "program": "dft", "energy_above_hull_meV_per_atom": 0, "magnetic_order": "none"}, "notes_on_the_results": {"notes": ["Every transition is moved up by 1.12 eV, which makes the least direct gap 5.46 eV, as in HSE06. That is also its band gap.", "The transition across r²SCAN's least direct gap, at Γ, is forbidden or nearly so: its Kane energy 2|p|²/m is under 0.01 eV. The first transition at that point whose mean Kane energy is 1 eV or more lies 0.49 eV higher.", "Some polarisation reaches 1 per μm at 5.52 eV, and at 5.75 eV all of them do, a spread of 0.23 eV. By axis, it is first reached at 5.52 eV across c and 5.75 eV along c.", "Up to 12 eV, the mean ε₂, smoothed, has peaks of 4.2 at 6.7 eV and 5.7 at 10.4 eV."]}, "run_times": {"this_property": ["HSE06 single point with band energies (36 atoms, 25 k-points, bands at 5 k-points): 54 s on 16 vCPUs (AMD EPYC).", "r²SCAN single point with independent-particle optics (36 atoms, 49 k-points, 150 empty bands): 16 min on 4 vCPUs (AMD EPYC).", "r²SCAN single point with independent-particle optics (36 atoms, 49 k-points, 1 k-point for the optics, 110 empty bands): 17 s on 16 vCPUs (AMD EPYC).", "Together these used 82 vCPU-minutes."]}}